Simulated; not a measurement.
{"formula": "Co3GaAl2", "space_group": "P4/mmm", "property": "surface energy and work function", "of": {"face": "(1 0 0)", "terminations": ["3 Co, with GaAl2 at 1.45 Å beneath it as cut", "GaAl2, with 3 Co at 1.45 Å beneath it as cut"]}, "method": {"name": "r²SCAN on a slab", "program": "dft"}, "notes": ["The slab's two sides differ, so its energy and stress are their means, and any pair of numbers is in the order of the terminations.", "The slab is bare and stoichiometric. A learned potential (PET-OMat) chose its cut and starting positions, from which r²SCAN relaxed it, with its middle held.", "The remaining notes are on the crystal's structure and ground state.", "r²SCAN can give a metal moments that are too large, or that the real one lacks, and can choose the wrong order."], "caution": "Some of these results are doubtful; see the notes after them.", "structure": {"cell": {"a": 2.858, "c": 8.432}, "sites": [["Co", "1a", 0, 0, 0], ["Co", "2g", 0, 0, 0.3333], ["Ga", "1d", 0.5, 0.5, 0.5], ["Al", "2h", 0.5, 0.5, 0.1656]], "relaxed_in": "r²SCAN", "starting_structure": "a calculated one from the Alexandria database", "slab": {"atoms": 48, "thickness_A": 11.6, "surface_cell": {"a": 5.63, "b": 8.89, "gamma": 108.5}}}, "values": {"mean_surface_energy_J_per_m2": null, "work_function_eV": null}, "ground_state": {"method": "r²SCAN", "program": "dft", "energy_above_hull_meV_per_atom": 0, "magnetic_order": "antiferromagnetic"}, "notes_on_the_results": {"notes": ["The slab, or the cell that it's set against, may not have kept the crystal's state of spins and orbitals. So its figures are unreliable, and none is given as a value.", "The cut breaks 33.7 Co–Al (2.46 to 2.47 Å), 16.9 Co–Ga (2.46 Å), 8.4 Co–Co (2.90 Å), 4.2 Al–Al (2.90 Å) and 4.2 Ga–Ga (2.90 Å) bonds per nm², for the two new faces together.", "The remaining notes are on the crystal's structure and ground state.", "In its magnetic order, a distortion strains the crystal by up to 1.6%, which is averaged out in the structure that is given."], "on_the_method": {"known_error": "None applies, since it gives no value."}}, "run_times": {"this_property": ["The learned potential PET-OMat, first guess at the structure, which DFT may not use (12 atoms): 11 s on 4 vCPUs (AMD EPYC).", "The learned potential PET-OMat, screening and relaxations of candidate slabs, 4 runs: from 37 s (at most 96 atoms, 1 face) to 91 s (at most 96 atoms, 11 faces) on 16 vCPUs, summing to 4.2 min.", "r²SCAN relaxation in a fixed cell, 4 runs (spin-polarised, cell with vacuum): from 62 s (48 atoms, 49 k-points, 4 steps) to 5.4 min (48 atoms, 49 k-points, 6 steps) on 16 vCPUs, summing to 13 min.", "r²SCAN single point, 7 runs (spin-polarised): from 25 s (12 atoms, 2,300 k-points) to 4.3 min (48 atoms, 100 k-points, cell with vacuum) on 16 vCPUs, summing to 15 min.", "Together these used 8.6 vCPU-hours.", "These runs were for 4 cuts of its faces together."]}}